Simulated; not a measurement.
{"formula": "CsCeSiS4", "space_group": "Pnma", "property": "surface energy and band edges", "of": {"face": "(0 1 0)", "termination": "half a plane of S, with CsCeSiS2 at 1.67 Å beneath it as cut"}, "method": {"name": "r²SCAN+rVV10 on a slab", "program": "dft", "known_error": "We haven't tested such a face's values against measurement."}, "notes": ["The slab was started in the crystal's magnetic order, and no other was tried at the face.", "Its f electrons can settle in other orbitals than the crystal's, which isn't checked directly. In our tests that moved a metal's surface energy by about 0.1 J/m², and made an oxide's far too high.", "The surface stress is rough: in our test on one face of a metal, it went from 0.8 to 1.9 N/m with the mesh and the thickness.", "The moments are sizes, for each element's outermost atoms, however deep those lie. Each is within a sphere whose radius is about 0.4 of its atom's shortest bond, so a change in that bond at the face changes the value by that alone.", "The cut leaves half of one plane on each side, and a face that ends in a whole plane can have very different values.", "The cut breaks 7.0 Ce–S (2.94 to 3.48 Å) and 7.0 Cs–S (3.51 to 3.67 Å) bonds per nm², for the two new faces together.", "The slab's atoms weren't shaken in DFT, so any distortion that orders the orbitals at the face may have been missed. In our tests with a U on six faces whose ions have a choice of orbitals, shaking lowered two surface energies, by 12 and 23%.", "The slab is bare and stoichiometric. A learned potential (PET-OMat) chose its cut and starting positions, from which r²SCAN+rVV10 relaxed it, with its middle held. A reconstruction may have been missed.", "The remaining notes are on the crystal's structure and ground state.", "r²SCAN leaves the 4f electron of trivalent Ce at the Fermi level, which can make an insulator a metal. A partly filled 4f shell has several states in r²SCAN, and a calculation can end in one that is up to 0.1 eV per atom above the lowest.", "r²SCAN+rVV10 can choose the wrong magnetic order, or give one to a crystal that really has none."], "caution": "Some of these results are doubtful; see the notes after them.", "values": {"surface_energy_J_per_m2": 0.37, "ionisation_energy_eV": null, "electron_affinity_eV": null, "highest_filled_level_of_the_slab_below_the_vacuum_eV": 4.36, "tensile_surface_stress_averaged_over_directions_N_per_m": -0.2, "outer_atoms_move_out_from_slab_middle_A": {"S": -0.11}, "moment_within_spheres_of_topmost_atoms_μB": {"Ce": 1.0}, "their_moment_within_spheres_in_the_crystal_μB": {"Ce": 0.99}}, "structure": {"cell": {"a": 17.785, "b": 6.665, "c": 6.46}, "sites": [["Cs", "4c", 0.217, 0.25, 0.0082], ["Ce", "4c", 0.4769, 0.25, 0.2118], ["Si", "4c", 0.4124, 0.25, 0.7152], ["S", "4c", 0.0283, 0.25, 0.8676], ["S", "4c", 0.3421, 0.25, 0.4539], ["S", "8d", 0.1056, 0.4988, 0.4114]], "relaxed_in": "r²SCAN+rVV10", "starting_structure": "a calculated one from the Materials Project", "slab": {"atoms": 56, "thickness_A": 13.3, "surface_cell": {"a": 6.46, "b": 17.79, "gamma": 90.0}}}, "ground_state": {"method": "r²SCAN+rVV10", "program": "dft", "energy_above_hull_meV_per_atom": 0, "magnetic_order": "ferromagnetic", "kind_of_order_is_decided_in_this_method": false}, "notes_on_the_results": {"notes": ["Those differ slightly, which adds to the error of any difference between the runs, and can by itself fail a check.", "A thicker slab gave no result, so no band edges are given, and its other values are from one thin slab alone. A run needed more time or memory than it was given.", "The remaining notes are on the crystal's structure and ground state.", "The magnetic order is undecided, since the lowest states are too close to rank with confidence.", "Beside the open 4f shell of trivalent Ce, the gap in r²SCAN+rVV10 usually opens at the 4f levels, and one of this size was typically a third of HSE06's in our tests."]}, "run_times": {"this_property": ["The learned potential PET-OMat, first guess at the structure, which DFT may not use (28 atoms): 17 s on 4 vCPUs (AMD EPYC).", "The learned potential PET-OMat, screening and relaxations of candidate slabs, 4 runs: from 71 s (at most 96 atoms, 1 face) to 8.6 min (at most 96 atoms, 13 faces) on 16 vCPUs, summing to 18 min.", "r²SCAN+rVV10 relaxation in a fixed cell (28 atoms, 16 k-points, spin-polarised, cell with vacuum, 5 steps): 7.4 min on 16 vCPUs (AMD EPYC).", "r²SCAN+rVV10 relaxation in a fixed cell, 3 runs (56 atoms, spin-polarised, cell with vacuum): from 84 min (8 k-points, 6 steps) to 2.4 h (16 k-points, 4 steps) on 32 vCPUs, summing to 6.2 h.", "r²SCAN+rVV10 single point, 4 runs (28 atoms, spin-polarised): from 1.9 min (50 k-points) to 4.6 min (25 k-points, cell with vacuum) on 16 vCPUs, summing to 14 min.", "r²SCAN+rVV10 single point, 3 runs (56 atoms, spin-polarised, cell with vacuum): from 63 min (25 k-points) to 95 min (10 k-points) on 32 vCPUs (Intel Xeon), summing to 4.1 h.", "r²SCAN+rVV10 relaxation in a fixed cell, with its SCF unconverged, 5 runs (spin-polarised, cell with vacuum): from 26 min (56 atoms, 8 k-points) to 2.5 h (84 atoms, 8 k-points) on 16 vCPUs, summing to 5.4 h.", "r²SCAN+rVV10 single point, with its SCF unconverged, 3 runs (56 atoms, spin-polarised, cell with vacuum): from 19 min to 37 min (both of those: 10 k-points) on 16 vCPUs (AMD EPYC), summing to 80 min.", "r²SCAN+rVV10 single point with band energies, with its SCF unconverged (56 atoms, 25 k-points, bands at 16 k-points, spin-polarised, cell with vacuum): 37 min on 16 vCPUs (Intel Xeon).", "r²SCAN+rVV10 single point with band energies (56 atoms, 25 k-points, bands at 16 k-points, spin-polarised, cell with vacuum): 2.5 h on 32 vCPUs (Intel Xeon).", "r²SCAN+rVV10 single point with band energies, 2 runs (28 atoms, bands at 1 k-point, spin-polarised): 77 s (12 k-points) and 1.9 min (36 k-points) on 16 vCPUs.", "r²SCAN+rVV10 relaxation in a fixed cell, out of memory (84 atoms, 8 k-points, spin-polarised, cell with vacuum): 2 s on 32 vCPUs (Intel Xeon).", "r²SCAN+rVV10 relaxation in a fixed cell, 2 runs (8 k-points, spin-polarised, cell with vacuum, 6 steps): 3.7 min (56 atoms) and 8.4 min (84 atoms) on 16 vCPUs.", "r²SCAN+rVV10 single point, 3 runs (spin-polarised, cell with vacuum): from 58 s (56 atoms, 3 k-points) to 6.6 min (84 atoms, 10 k-points) on 16 vCPUs (AMD EPYC), summing to 9.7 min.", "r²SCAN+rVV10 single point with band energies (84 atoms, 10 k-points, bands at 11 k-points, spin-polarised, cell with vacuum): 9.1 min on 16 vCPUs (AMD EPYC).", "HSE06 single point (28 atoms, 12 k-points, spin-polarised): 5.0 min on 32 vCPUs (Intel Xeon).", "HSE06 single point, with its SCF unconverged, 2 runs (56 atoms, 3 k-points, spin-polarised, cell with vacuum): 7.8 to 16 min each on 32 vCPUs.", "Together these used 558 vCPU-hours.", "These runs were for 4 cuts of its faces together."]}}